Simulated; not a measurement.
{"formula": "CuGaSiSe4", "space_group": "I-4", "property": "infrared spectrum", "method": {"name": "r²SCAN, from the harmonic vibrations at Γ and the Born charges", "program": "dft", "known_error": "In our tests of r²SCAN on 200 measured infrared and Raman lines of 41 crystals, half of the frequencies were within 1.6% and nine in ten within 7%, soft ones worst, but no intensity was compared with a measurement."}, "notes": ["By symmetry, the optical modes are 3A, seen in Raman spectra alone; and 5B + 5E, seen in both Raman and infrared spectra.", "Only a few kinds of bond are examined in naming a mode's motion, so it may also stretch others.", "The lines are at their harmonic, transverse frequencies. Stability away from Γ wasn't calculated. Intensities are areas, averaged over directions and for a mole of the formula as it's written. A relative one has the largest as 100, and is null where symmetry forbids the line. Brackets give the direction of the field that is absorbed. Only the main shares of the kinetic energy are given.", "The remaining notes are on the crystal's structure and ground state.", "r²SCAN puts Cu's and Ag's filled d levels too high, so such a compound's gap is typically 0.6 to 1.1 eV too narrow, and can close."], "values": {"infrared_active_lines": 10, "strongest_line_cm-1": 413, "its_intensity_km_per_mol": 564, "total_intensity_km_per_mol": 1589, "highest_polar_longitudinal_frequency_cm-1": 428, "lines": [{"frequency_cm-1": 74, "symmetry": "E (⊥ c)", "relative_intensity": 2, "raman_active": true, "kinetic_energy": "Se 62%, Cu 31%"}, {"frequency_cm-1": 92, "symmetry": "B (∥ c)", "relative_intensity": 1, "raman_active": true, "kinetic_energy": "Cu 45%, Se 28%, Ga 27%"}, {"frequency_cm-1": 116, "symmetry": "E (⊥ c)", "relative_intensity": 3, "raman_active": true, "kinetic_energy": "Se 51%, Ga 25%, Cu 16%"}, {"frequency_cm-1": 143, "symmetry": "A", "relative_intensity": null, "raman_active": true, "kinetic_energy": "Se 100%"}, {"frequency_cm-1": 154, "symmetry": "B (∥ c)", "relative_intensity": 4, "raman_active": true, "kinetic_energy": "Se 85%"}, {"frequency_cm-1": 175, "symmetry": "E (⊥ c)", "relative_intensity": 3, "raman_active": true, "kinetic_energy": "Se 55%, Cu 39%", "motion": "stretches Cu–Se"}, {"frequency_cm-1": 182, "symmetry": "A", "relative_intensity": null, "raman_active": true, "kinetic_energy": "Se 100%"}, {"frequency_cm-1": 182, "symmetry": "B (∥ c)", "relative_intensity": 11, "raman_active": true, "kinetic_energy": "Se 49%, Cu 35%, Ga 15%", "motion": "stretches Cu–Se"}, {"frequency_cm-1": 220, "symmetry": "A", "relative_intensity": null, "raman_active": true, "kinetic_energy": "Se 100%"}, {"frequency_cm-1": 239, "symmetry": "E (⊥ c)", "relative_intensity": 62, "raman_active": true, "kinetic_energy": "Se 50%, Ga 50%"}, {"frequency_cm-1": 247, "symmetry": "B (∥ c)", "relative_intensity": 26, "raman_active": true, "kinetic_energy": "Se 58%, Ga 42%"}, {"frequency_cm-1": 371, "symmetry": "B (∥ c)", "relative_intensity": 69, "raman_active": true, "kinetic_energy": "Si 83%", "motion": "stretches Si–Se"}, {"frequency_cm-1": 413, "symmetry": "E (⊥ c)", "relative_intensity": 100, "raman_active": true, "kinetic_energy": "Si 83%, Se 16%", "motion": "stretches Si–Se"}]}, "structure": {"cell": {"a": 5.63, "c": 10.279}, "sites": [["Cu", "2a", 0, 0, 0], ["Ga", "2b", 0, 0, 0.5], ["Si", "2c", 0, 0.5, 0.25], ["Se", "8g", 0.2454, 0.2527, 0.1344]], "relaxed_in": "r²SCAN", "starting_structure": "a calculated one, made by putting other elements into a structure from the Materials Project or the Crystallography Open Database and relaxing it with the learned potential PET-OMat"}, "ground_state": {"method": "r²SCAN", "program": "dft", "energy_above_hull_meV_per_atom": 8, "magnetic_order": "none"}, "notes_on_the_results": {"notes": ["The Born charges, as means over directions and each element's atoms, are 0.77 for Cu, 2.72 for Ga, 2.74 for Si and −1.56 for Se. A line's dipole needn't follow from the mean Born charges, since their principal values run from −2.48 to −0.91 for Se."]}, "run_times": {"this_property": ["r²SCAN DFPT Γ-point phonons, permittivity and Born charges with their ground state (7 atoms, 5×5×5 k-mesh, further k-points of its own for the field's response): 33 s on 16 vCPUs (AMD EPYC)."]}}